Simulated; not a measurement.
{"formula": "PtSnTe", "space_group": "Pca2_1", "property": "a calculation that gave no result", "of": {"calculation": "the study of a defect in DD-RSH-CAM", "settings": {"put": "vacancy", "on": "Te"}}, "method": {"name": "the study of a defect in DD-RSH-CAM, for the crystal as relaxed in r²SCAN", "program": "dft"}, "caution": "The crystal's structure or ground state is in some doubt; see the notes after the results.", "structure": {"cell": {"a": 6.542, "b": 6.567, "c": 6.528}, "sites": [["Pt", "4a", 0.0043, 0.2452, 0], ["Sn", "4a", 0.1286, 0.1189, 0.37], ["Te", "4a", 0.1247, 0.6287, 0.1229]], "relaxed_in": "r²SCAN", "starting_structure": "a calculated one from the Materials Cloud three-dimensional crystals database, as copied in the data set Massive Atomic Diversity"}, "ground_state": {"method": "r²SCAN", "program": "dft", "energy_above_hull_meV_per_atom": 0, "magnetic_order": "none"}, "notes_on_the_results": {"notes": ["In r²SCAN the crystal has almost no gap, so it has no permittivity from which to take a share of exact exchange.", "The remaining notes are on the crystal's structure and ground state.", "Without spin–orbit coupling, a narrow gap in r²SCAN of a compound of Sb, Te, Hg or Tl can be too wide as well as too narrow."]}}